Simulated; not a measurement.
{"formula": "NiAuSe2", "space_group": "R-3m", "property": "relaxed structure and formation energy", "method": {"name": "r²SCAN", "program": "our DFT code", "known_error": "On magnetic metals in our tests, it missed measured formation enthalpies by 0.08 eV per atom and volumes by 2% on average. Its competing phases and elements may have used any of our builds. Put on one zero, their energies agreed within 0.13 meV per atom in nine of ten, but about one magnetic run in fifty ended in another state."}, "notes": ["A learned potential took the relaxation's first steps, and DFT finished it. No distortion of lower symmetry was looked for, except any that an order of spins or orbitals brings, so the crystal may be unstable against one.", "The values with spin–orbit coupling rest on a further run, with no atom moved and the spins started along c. All the others leave it out. In our tests on six compounds, our DFT code and VASP differed by 0.01 eV per atom on average in the coupling's effect on the formation energy.", "The hull is built from a list of measured and predicted phases of these elements, in the same method. Most of those were relaxed by a learned potential and then loosely by DFT, which in a few left the potential's cell as it was.", "In our tests the cohesive energies of 22 transition metals missed by 0.4 eV per atom on average, and a compound carries its elements' errors in proportion.", "The states at the Fermi level are averaged over about 0.1 eV.", "The formation energy is relative to ferromagnetic fcc Ni, fcc Au and trigonal Se.", "Our list of phases has no other structure of this formula, so none was compared.", "Without a U, r²SCAN can turn an insulating sulfide or selenide with moments into a metal, as r²SCAN did GaV₄S₈ in our tests, though most such metals had no gap in HSE06 either.", "r²SCAN can give a metal moments that are too large, or that the real one lacks, and can choose the wrong order."], "caution": "Some of these results are doubtful; see the notes after them.", "structure": {"cell": {"a": 3.58, "c": 22.126}, "sites": [["Ni", "3a", 0, 0, 0], ["Au", "3b", 0, 0, 0.5], ["Se", "6c", 0, 0, 0.3906]], "relaxed_in": "r²SCAN", "before_relaxation": {"source": "a calculated one from the Alexandria database", "space_group": "R-3m", "cell": {"a": 3.61, "c": 22.2}, "sites": [["Ni", "3a", 0, 0, 0], ["Au", "3b", 0, 0, 0.5], ["Se", "6c", 0, 0, 0.3889]]}}, "values": {"formation_energy_eV_per_atom": -0.234, "energy_above_hull_meV_per_atom": 24, "cohesive_energy_eV_per_atom": 3.52, "band_gap_eV": 0.0, "states_at_fermi_level_per_eV_per_atom": 0.29, "unenhanced_sommerfeld_coefficient_mJ_per_K2_per_mol_of_atoms": 0.68, "density_g_per_cm3": 8.39, "volume_Å3_per_atom": 20.47, "magnetic_order": "antiferromagnetic", "kind_of_order_is_decided_in_this_method": true, "net_moment_μB_per_formula_unit": 0.0, "formation_energy_with_spin_orbit_eV_per_atom": -0.224, "band_gap_with_spin_orbit_eV": 0.0, "states_at_fermi_level_with_spin_orbit_per_eV_per_atom": 0.28, "dimensions_of_bonding": 3, "is_polar": false, "nearest_neighbours_Å": {"Au–Se": 2.42, "Ni–Se": 2.43}, "neighbours": {"Ni": "6 Se at 2.43 Å [NiSe₆ octahedron, angles 85 to 95°]", "Au": "2 Se at 2.42 Å (180° apart)", "Se": "1 Au at 2.42 Å and 3 Ni at 2.43 Å"}, "shortest_distances_of_other_pairs_Å": {"Ni–Ni": 3.58, "Au–Au": 3.58}, "lowest_mixture_of_other_formulas": [{"formula": "Ni3Se4", "space_group": "Fd-3m", "share_of_atoms": 0.583, "formation_energy_eV_per_atom": -0.368, "structure_is_from": "the Materials Project"}, {"formula": "AuSe", "space_group": "C2/m", "share_of_atoms": 0.333, "formation_energy_eV_per_atom": -0.132, "structure_is_from": "the Materials Project"}, {"formula": "Au", "share_of_atoms": 0.083}], "energy_above_that_mixture_meV_per_atom": 24}, "notes_on_the_results": {"notes": ["Through its 6 Se, Ni shares edges with 6 Ni. That count leaves out Au.", "The Ni ions lie on a symmetry axis and, by a rough count from the net moment, may have their d level partly filled, and no run started from a Jahn–Teller distortion that alternates from ion to ion. So r²SCAN could have missed a gap that needs such a distortion, or an order of the orbitals or charges.", "Its electrons could fill whole bands, but these overlap the next by at least 1.42 eV."]}, "run_times": {"relaxation_and_ground_state": ["The learned potential PET-OMat, first guess at the structure, which DFT may not use (4 atoms): 12 s on 4 vCPUs (AMD EPYC).", "Our DFT code, r²SCAN single point, 7 runs: from 7 s (4 atoms, 128 k-points, spin-polarised) to 18 s (4 atoms, 1,600 k-points, spin-polarised, light settings) on 4 vCPUs (AMD EPYC), summing to 81 s.", "Our DFT code, r²SCAN single point, 5 runs (spin-polarised): from 11 s (8 atoms, 392 k-points, light settings) to 45 s (16 atoms, 400 k-points, light settings) on 16 vCPUs (AMD EPYC), summing to 2.1 min.", "Our DFT code, r²SCAN relaxation (4 atoms, 512 k-points, spin-polarised, 6 steps): 22 s on 4 vCPUs (AMD EPYC).", "Our DFT code, r²SCAN relaxation, 3 runs (spin-polarised): from 20 s (4 atoms, 3,136 k-points, 5 steps) to 35 s (8 atoms, 1,568 k-points, 5 steps) on 16 vCPUs (AMD EPYC), summing to 79 s.", "Our DFT code, r²SCAN single point with band energies (8 atoms, 1,568 k-points, bands at 160 k-points, spin-polarised): 34 s on 16 vCPUs (AMD EPYC).", "Our DFT code, r²SCAN single point with density of states (8 atoms, 128 k-points, 1,024-point k-mesh for the density of states, spin-polarised): 13 s on 16 vCPUs (AMD EPYC).", "Our DFT code, r²SCAN+SOC single point with density of states (8 atoms, 128 k-points, 1,024-point k-mesh for the density of states): 34 s on 16 vCPUs (AMD EPYC).", "Together these used 85 vCPU-minutes."]}}